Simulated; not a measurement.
{"title": "HCl replacing OH on (*Ge)₂(*GeH)Ge(OH), on Ge(100)-(2×1), with one OH and one H on each dimer, and every OH on the same side of the row, at site 2", "sort": "exchange of an end group", "process": "chemical etching, by neutral molecules or atoms in a vacuum, with no ions, light or solvent", "equation": "(*Ge)₂(*GeH)Ge(OH) + HCl(g) → (*Ge)₂(*GeH)GeCl + H₂O(g)", "notation": "A star marks an atom that is bound to the rest of the solid, a dot a dangling bond, and (g) one molecule or atom in the gas.", "surface": "Ge(100)-(2×1), with one OH and one H on each dimer, and every OH on the same side of the row.", "molecules": ["HCl, hydrogen chloride"], "series": [{"series": "A molecule breaks one of a surface atom's bonds (the proton's relay: none; the surface: Ge(100)-(2×1), with one OH and one H on each dimer, and every OH on the same side of the row; the site: 2; the bond: to OH; the atom's end groups: (OH); the atom's bonds to the solid: 3)", "what_changes": "the etchant", "here": "HCl"}, {"series": "A molecule breaks one of a surface atom's bonds (the etchant: HCl; the proton's relay: none; the atom's end groups: (OH); the atom's bonds to the solid: 3; the kind of bond: an end group's)", "what_changes": "the surface and its site", "here": "Ge(100)-(2×1), with one OH and one H on each dimer, and every OH on the same side of the row; site 2; (*Ge)₂(*GeH)Ge(OH); bond to OH"}], "method": {"slab": "The slab was cut from the bulk crystal, with 7 atomic layers and an H-capped back. The lowest 2 layers and their H are held. The best arrangements from annealing with the learned potential PET-MAD-S were at most 0.01 eV lower in DFT. For this record DFT relaxed all but the 32 held atoms of the slab's 84 (Ge₅₆H₂₄O₄), in a periodic cell of 11.31 by 11.31 Å at 90° (1.28 nm²) that is 27.5 Å high. The cell's sides and the held atoms' places were set beforehand, with our DFT code, another plane-wave PAW code.", "dft": "Plane-wave PAW DFT in VASP 6.6.1, with a cutoff of 500 eV, a 2×2 mesh of k-points shifted from Γ by 0.5 and 0.5 of a step, Gaussian smearing of 0.01 eV and a dipole correction. Each gas is one molecule in a box, at the same cutoff. The PAW datasets are VASP's Cl_h, Ge_GW, Ge_d, H_GW and O_GW_new, whose projectors are applied in real space on slabs. Of an element's two, the one with the d shell as valence is for its atoms in the bonds that the search named, those that leave, those bound to N, O or F before the step, and a gas's. Structures were converged on r²SCAN+rVV10's own forces, to 0.03 eV/Å unless a doubt says otherwise, by our optimiser, in which a learned potential only chooses the next point. Each energy is then a single point from a fresh start, with its total moment held at a whole number. Where a closed shell on a slab had orbitals that polarise easily, or a narrow gap, a start with opposed moments was tried too, and a triplet if that won, if the gap was narrow or, in r²SCAN+rVV10, if one atom had filled and empty levels close together. A molecule with a small gap was tried at other total moments. Other methods began from r²SCAN+rVV10's moments, and on a slab kept an open shell's total. The lowest state is given, and that search can miss a lower one. The values in HSE06-D3(BJ), rev-vdW-DF2 and RPBE are such single points on r²SCAN+rVV10's structures, and not those methods' own minima or saddles. RPBE has no dispersion term, so can put a state that dispersion binds, as it does a large adsorbed molecule, far too high. Short launches in RPBE start each run, seed its spins, and print the charges of r²SCAN+rVV10's orbitals, which they then hold still. Their energies and forces, of which VASP can warn, aren't used. HSE06's exact exchange is on VASP's coarser grid (PRECFOCK = Fast), which by an estimate puts about 1% of such cases off by 0.02 to 0.05 eV, or over 10% of a small value.", "search": "Paths were searched with the potential PET-MAD (PET-MAD-S 1.6, learned from r²SCAN without spin), with D3(BJ) added. From 1 choice of reacting atoms it relaxed 159 poses with the bonds half made, tried to climb from 9 of them to saddles, and drove the bonds from 16 other starts, and found 25 paths, repeats included. 2 of the lowest paths were then tried in DFT. The record gives one that runs downhill from the gas if there is one, and otherwise the lowest, preferring those without side reactions. Each saddle has a negative curvature in DFT, and was followed down on both sides. A lower path, or another reaction altogether, may exist. Any barrier between the gas and the path's start wasn't searched for in DFT. Beside those counts, a second search from 27 new starts, with another learned potential, offered DFT one further path. The lowest product was also sought by a second search, from new starts. Adsorbed forms were then sought again, by 113 relaxations on PET-MAD, this time also keeping those in which a proton passes to a base. DFT relaxed 2 of the new forms, which gave the adsorbed complex.", "clusters": "A value “on a cluster” is the slab's in HSE06-D3(BJ), plus the named method's less HSE06-D3(BJ)'s on H11ClGe4O, which is cut from each structure around the reacting atoms, with H on its 8 cut bonds. A gas is its own cluster. Those runs are PySCF's, all-electron and scalar-relativistic (X2C), with density fitting and no counterpoise correction. The functionals are in x2c-TZVPPall with added diffuse functions, and the VV10 and rVV10 terms are evaluated on densities that were converged without them. CCSD(T) is on restricted Hartree–Fock orbitals in x2c-TZVPPall, with a frozen core, and without the empty natural orbitals that MP2 and HSE06 hardly fill. MP2 adds those orbitals and the step to x2c-QZVPPall with diffuse functions, without extrapolating. Whatever the cluster leaves out, such as most of a molecule's binding by dispersion, stays the hybrid's. As a test of the cut, the change from r²SCAN+rVV10 to HSE06-D3(BJ) in the reaction energy differs by 0.00 eV between cluster and slab, or 1% of that value. In six steps of deposition, ωB97M-V's values on a cluster lay a mean 0.07 eV (6%) from its values on the whole slab in our DFT code, mostly binding more, and 0.19 eV (25%) for one adsorption.", "zero_point_terms": "They are harmonic, from the vibrations of 9 atoms at and around the reacting bonds, with all the others held. DFT's are from central differences of 0.03 Å, which soften the turning of an X–H, so that a free H₂'s or HF's reads up to about 200i cm⁻¹. "}, "known_errors": ["Where 17 saddles from the same search were set against experiments, mostly for small molecules on silicon and metals, r²SCAN+rVV10's energy from the gas was off by 0.38 eV on average (70% of their mean size), and too low in 16. Against seven measured activation energies of eliminations from silanes, halodisilanes and germanes in the gas, r²SCAN+rVV10 with zero-point terms was off by 0.18 eV on average (8%), and missed our mark on the changes between like reactions (0.28 eV off, or about 100% of their mean size). On those molecules ωB97M-V (7%) and CCSD(T) (5%) met our marks. The highest step of one atom's removal didn't predict the measured activation energies of eight whole etches of Si and SiO₂, and missed our mark. Three of those, all by halogens or their atoms, had a stage for which no path to a stable product was found, and the other five were off by 0.8 eV on average (about 80%). These checks, and any counts of repeated searches, are from calculations in our DFT code, another code. The quickest 26 of 28 steps that were searched afresh in both codes had the same sort of outcome, though in one a search found only a part of the path. Their r²SCAN+rVV10 barriers and other energies differed by a mean 0.018 eV (under 2%), and by at most 0.05 eV but for two reaction energies (0.13 and 0.28 eV), whose searches probably found different products. The other 2 weren't compared.", "In a random 44 steps with a whole barrier, a harder search from another seed moved that by a mean 0.04 eV (3%), and lowered no highest saddle by over 0.05 eV, but in two it found only a barrier 0.3 or 0.5 eV (5 or 48%) higher. Of eight with a partial or stray path, it lowered one by 1.05 eV (75% of those barriers' mean). Of 11 with no barrier, it gave a saddle in one. ", "Energies are electronic ones, extrapolated to no smearing, with no zero-point, thermal or entropy terms and no spin–orbit coupling. They hold for this slab and coverage, and the slab's size wasn't varied for this case.", "A lower adsorbed form may still lie nearby. "], "doubts": ["Some of these results are doubtful; see the notes after them."], "reacting_bonds": {"mechanism_searched": "The reacting Ge atom gains Cl, and the O atom from which it parts gains H.", "site_and_mechanism": "directly", "bonds_to_form": ["Ge49–Cl85", "O73–H86"], "bonds_to_break": ["Cl85–H86", "Ge49–O73"]}, "outcome": "One saddle was found on the path. The step's largest rise is from the path's end to the products apart.", "values": [{"quantity": "barrier, for a later part of the step", "definition": "The energy of the saddle less that of the adsorbed complex. The path itself starts 0.06 eV above the latter, and no barrier between those two was calculated.", "eV": {"r²SCAN+rVV10": 0.16, "CCSD(T) on a cluster": 0.21, "HSE06-D3(BJ)": 0.18, "rev-vdW-DF2": 0.13, "RPBE": 0.02, "ωB97M-V on a cluster": 0.18}, "agreement": "The slab's 3 methods with dispersion span 0.05 eV, or 31% of r²SCAN+rVV10's value.", "zero_point_term_to_add_eV": {"r²SCAN+rVV10": 0.02}}, {"quantity": "saddle's energy from the gas, for a later part of the step", "definition": "The energy of the saddle less that of the reactants apart. It's negative where the saddle lies below the gas's level.", "eV": {"r²SCAN+rVV10": -0.63, "CCSD(T) on a cluster": -0.35, "HSE06-D3(BJ)": -0.57, "rev-vdW-DF2": -0.68, "RPBE": -0.12, "ωB97M-V on a cluster": -0.5}, "agreement": "The slab's 3 methods with dispersion agree on the sign, and span 0.11 eV, or 17% of r²SCAN+rVV10's value. RPBE, without dispersion, has the same sign as r²SCAN+rVV10.", "zero_point_term_to_add_eV": {"r²SCAN+rVV10": 0.15}}, {"quantity": "reverse barrier, for a part of the step", "definition": "The energy of the saddle less that of the path's end.", "eV": {"r²SCAN+rVV10": 0.62, "CCSD(T) on a cluster": 0.79, "HSE06-D3(BJ)": 0.69, "rev-vdW-DF2": 0.54, "RPBE": 0.58, "ωB97M-V on a cluster": 0.71}, "agreement": "The slab's 3 methods with dispersion span 0.15 eV, or 24% of r²SCAN+rVV10's value.", "zero_point_term_to_add_eV": {"r²SCAN+rVV10": 0.0}}, {"quantity": "largest rise", "definition": "Each method's own largest rise from one state to a later one, between the reactants and the products, among the states that it calculated. In r²SCAN+rVV10 it's from the path's end to the products apart.", "eV": {"r²SCAN+rVV10": 0.63, "CCSD(T) on a cluster": 0.55, "HSE06-D3(BJ)": 0.58, "rev-vdW-DF2": 0.59, "RPBE": 0.13, "ωB97M-V on a cluster": 0.58}, "agreement": "The slab's 3 methods with dispersion span 0.05 eV, or 8% of r²SCAN+rVV10's value.", "zero_point_term_to_add_eV": {"r²SCAN+rVV10": -0.09}}, {"quantity": "adsorption energy", "definition": "The energy of the adsorbed complex less that of the reactants apart. It's negative where the gas binds, and includes a proton's move to a base. Only places near the reacting sites were searched.", "eV": {"r²SCAN+rVV10": -0.79, "CCSD(T) on a cluster": -0.56, "HSE06-D3(BJ)": -0.74, "rev-vdW-DF2": -0.82, "RPBE": -0.14, "ωB97M-V on a cluster": -0.69}, "agreement": "The slab's 3 methods with dispersion agree on the sign, and span 0.08 eV, or 10% of r²SCAN+rVV10's value. RPBE, without dispersion, has the same sign as r²SCAN+rVV10.", "zero_point_term_to_add_eV": {"r²SCAN+rVV10": 0.13}}, {"quantity": "reaction energy", "definition": "The energy of the products apart less that of the reactants apart. It's negative where the step releases energy. The surface after was relaxed from this path's end, and may not be in its lowest form.", "eV": {"r²SCAN+rVV10": -0.61, "CCSD(T) on a cluster": -0.59, "HSE06-D3(BJ)": -0.68, "rev-vdW-DF2": -0.64, "RPBE": -0.58, "ωB97M-V on a cluster": -0.62}, "agreement": "The slab's 3 methods with dispersion agree on the sign, and span 0.07 eV, or 11% of r²SCAN+rVV10's value. RPBE, without dispersion, has the same sign as r²SCAN+rVV10.", "zero_point_term_to_add_eV": {"r²SCAN+rVV10": 0.06}}, {"quantity": "reaction energy before anything leaves", "definition": "The energy of the path's end less that of the reactants apart.", "eV": {"r²SCAN+rVV10": -1.24, "CCSD(T) on a cluster": -1.15, "HSE06-D3(BJ)": -1.26, "rev-vdW-DF2": -1.22, "RPBE": -0.7, "ωB97M-V on a cluster": -1.21}, "agreement": "The slab's 3 methods with dispersion agree on the sign, and span 0.04 eV, or 3% of r²SCAN+rVV10's value. RPBE, without dispersion, has the same sign as r²SCAN+rVV10.", "zero_point_term_to_add_eV": {"r²SCAN+rVV10": 0.15}}, {"quantity": "desorption energy of what leaves", "definition": "The energy of the products apart less that of the path's end. It includes the surface's relaxation afterwards, and no barrier to it was searched for.", "eV": {"r²SCAN+rVV10": 0.63, "CCSD(T) on a cluster": 0.55, "HSE06-D3(BJ)": 0.58, "rev-vdW-DF2": 0.59, "RPBE": 0.13, "ωB97M-V on a cluster": 0.58}, "agreement": "The slab's 3 methods with dispersion agree on the sign, and span 0.05 eV, or 8% of r²SCAN+rVV10's value. RPBE, without dispersion, has the same sign as r²SCAN+rVV10.", "zero_point_term_to_add_eV": {"r²SCAN+rVV10": -0.09}}], "rate_constants": {"about": "log₁₀ of rates in s⁻¹ over one saddle at one site, by harmonic transition-state theory. Each takes its method's energies, and r²SCAN+rVV10's quantum vibrations of the atoms that the zero-point terms cover, with those under 50 cm⁻¹ raised to that. The spread is that of the methods with dispersion. It isn't the whole error, since tunnelling, other paths, anharmonic motion and the other atoms' entropy are left out. None is given where a barrier is too low for the theory, or from a molecule that the method binds by under 3kT. They haven't been checked against measurements, and aren't rates of growth or etching.", "tables": [{"of": "From the gas over the saddle. It's for a free site and an ideal gas at 1 Torr, and holds while adsorbed molecules mostly desorb again. None is given where they would mostly fill the site. That saddle is only a later part's, and an earlier one may lie higher.", "rates": [{"celsius": 250, "log10_per_second": {"r²SCAN+rVV10": null, "CCSD(T) on a cluster": 4.3, "HSE06-D3(BJ)": null, "rev-vdW-DF2": null, "RPBE": 2.1, "ωB97M-V on a cluster": null}}, {"celsius": 600, "log10_per_second": {"r²SCAN+rVV10": null, "CCSD(T) on a cluster": 3.5, "HSE06-D3(BJ)": 4.7, "rev-vdW-DF2": null, "RPBE": 2.2, "ωB97M-V on a cluster": 4.3}}]}, {"of": "From the adsorbed complex over the saddle. The molecule can desorb instead, so this doesn't rank gases by how readily they react. That saddle is only a later part's, and an earlier one may lie higher. Another stretch of the step rises by more than this barrier, so the whole step can be slower.", "rates": [{"celsius": 25, "log10_per_second": {"r²SCAN+rVV10": 9.4, "CCSD(T) on a cluster": 8.6, "HSE06-D3(BJ)": 9.1, "rev-vdW-DF2": 9.9, "RPBE": null, "ωB97M-V on a cluster": 9.0}, "spread_in_decades": 1.3}, {"celsius": 250, "log10_per_second": {"r²SCAN+rVV10": 10.9, "CCSD(T) on a cluster": 10.5, "HSE06-D3(BJ)": 10.8, "rev-vdW-DF2": 11.2, "RPBE": null, "ωB97M-V on a cluster": 10.7}, "spread_in_decades": 0.7}, {"celsius": 600, "log10_per_second": {"r²SCAN+rVV10": 11.8, "CCSD(T) on a cluster": 11.5, "HSE06-D3(BJ)": 11.7, "rev-vdW-DF2": 12.0, "RPBE": null, "ωB97M-V on a cluster": 11.7}, "spread_in_decades": 0.5}]}, {"of": "Backwards from the path's end over the saddle. The molecule can desorb instead, so this doesn't rank gases by how readily they react. That saddle is only a later part's, and an earlier one may lie higher.", "rates": [{"celsius": 25, "log10_per_second": {"r²SCAN+rVV10": 1.6, "CCSD(T) on a cluster": -1.4, "HSE06-D3(BJ)": 0.3, "rev-vdW-DF2": 3.0, "RPBE": null, "ωB97M-V on a cluster": 0.1}, "spread_in_decades": 4.4}, {"celsius": 250, "log10_per_second": {"r²SCAN+rVV10": 6.1, "CCSD(T) on a cluster": 4.4, "HSE06-D3(BJ)": 5.3, "rev-vdW-DF2": 6.8, "RPBE": null, "ωB97M-V on a cluster": 5.2}, "spread_in_decades": 2.4}, {"celsius": 600, "log10_per_second": {"r²SCAN+rVV10": 8.4, "CCSD(T) on a cluster": 7.4, "HSE06-D3(BJ)": 8.0, "rev-vdW-DF2": 8.9, "RPBE": null, "ωB97M-V on a cluster": 7.9}, "spread_in_decades": 1.5}]}]}, "notes": ["In the adsorbed complex a proton is already shared or has passed to a base, and no other bond has changed. That is the lowest state found before the highest saddle.", "A separate search over sites and conformers found no product of this equation alone that lies more than 0.05 eV below this path's."], "states": {"about": "All of these are r²SCAN+rVV10's, unless a key names another method. An atom's number is its place in the cell, and a bonded neighbour is any atom within about 1.3 times the sum of the covalent radii, which at a saddle can be a mere contact. Energies count from the surface before the step, with any arriving gas far away. An imaginary wavenumber is from DFT's curvature along a direction that the optimiser's model gave, so its size is roughly a lower limit. Stiff vibrations are the harmonic ones above 1300 cm⁻¹, of the atoms around the reacting bonds alone. A slab's gap and edges are those of the whole thin slab at its k-points, surface states and underside included, so they aren't the material's own. Those points omit Γ, so they can overstate even the slab's gap, and serve only to compare states. Where a molecule has no bound empty level, its LUMO is a state of its box. The dipole is the whole cell's, and is positive where its positive end is on top. Bader's charges are left out where their basins were doubtful, and on a slab with covalent bonds between like atoms, where their signs can mislead. Hirshfeld's are on another scale, and are usually several times smaller. ", "in_order": [{"state": "the surface before the step", "is": "a minimum", "lengths_Å": {"Ge49–O73": 1.8}, "stiff_vibrations_per_cm": [2086, 3759], "bonded_neighbours_Å": {"Ge49": "O73 1.80, Ge42 2.44, Ge41 2.45, Ge52 2.52", "O73": "H74 0.97, Ge49 1.80"}, "hirshfeld_charges_e": {"Ge49": 0.17, "O73": -0.32}, "gap_eV": {"r²SCAN+rVV10": 1.4, "HSE06-D3(BJ)": 1.77}, "band_edges_from_the_vacuum_eV": {"r²SCAN+rVV10": {"highest_filled": -5.08, "lowest_empty": -3.68}, "HSE06-D3(BJ)": {"highest_filled": -5.31, "lowest_empty": -3.54}}, "dipole_e_Å": -0.15}, {"state": "the arriving gas", "is": "a molecule of HCl", "lengths_Å": {"Cl85–H86": 1.28}, "stiff_vibrations_per_cm": [2979], "bonded_neighbours_Å": {"Cl85": "H86 1.28", "H86": "Cl85 1.28"}, "hirshfeld_charges_e": {"Cl85": -0.11, "H86": 0.11}, "homo_lumo_gap_eV": {"r²SCAN+rVV10": 7.79, "HSE06-D3(BJ)": 8.3}}, {"state": "the adsorbed complex", "is": "a minimum off the path, the lowest that was found before the step's heavy atoms react, which may lie at another site", "energy_eV": -0.79, "lengths_Å": {"Cl85–H86": 3.46, "H86–O73": 0.99, "Cl85–H74": 1.8}, "stiff_vibrations_per_cm": [1463, 2100, 2221, 3394], "bonded_neighbours_Å": {"O73": "H86 0.99, H74 1.06, Ge49 1.95", "H74": "O73 1.06", "Cl85": "none", "H86": "O73 0.99"}, "hirshfeld_charges_e": {"O73": -0.17, "H74": 0.09, "Cl85": -0.27, "H86": 0.15}, "gap_eV": {"r²SCAN+rVV10": 1.39, "HSE06-D3(BJ)": 1.76}, "dipole_e_Å": -0.32}, {"state": "the path's start", "is": "a minimum", "energy_eV": -0.73, "lengths_Å": {"Ge49–Cl85": 3.25, "O73–H86": 1.04, "Cl85–H86": 1.84, "Ge49–O73": 1.95}, "stiff_vibrations_per_cm": [1427, 2127, 2455, 3283], "bonded_neighbours_Å": {"Ge49": "O73 1.95, Ge41 2.43, Ge42 2.45, Ge52 2.50", "O73": "H74 0.99, H86 1.04, Ge49 1.95", "Cl85": "none", "H86": "O73 1.04"}, "hirshfeld_charges_e": {"Ge49": 0.17, "O73": -0.17, "Cl85": -0.31, "H86": 0.1}, "gap_eV": {"r²SCAN+rVV10": 1.43, "HSE06-D3(BJ)": 1.79}, "dipole_e_Å": -0.44}, {"state": "the saddle", "is": "a saddle", "energy_eV": -0.63, "lengths_Å": {"Ge49–Cl85": 2.41, "O73–H86": 0.97, "Cl85–H86": 2.35, "Ge49–O73": 2.32}, "angles_deg": {"H86–Cl85–Ge49": 70, "O73–Ge49–Cl85": 74, "Cl85–H86–O73": 112, "Ge49–O73–H86": 103}, "stiff_vibrations_per_cm": [1617, 2103, 3231, 3709], "bonded_neighbours_Å": {"Ge49": "O73 2.32, Cl85 2.41, Ge42 2.48, Ge41 2.52, Ge52 2.53", "O73": "H86 0.97, H74 0.99, Ge49 2.32", "Cl85": "Ge49 2.41", "H86": "O73 0.97"}, "hirshfeld_charges_e": {"Ge49": 0.17, "O73": -0.23, "Cl85": -0.2, "H86": 0.14}, "gap_eV": {"r²SCAN+rVV10": 1.27, "HSE06-D3(BJ)": 1.64}, "dipole_e_Å": -0.14}, {"state": "the path's end", "is": "a minimum", "energy_eV": -1.24, "lengths_Å": {"Ge49–Cl85": 2.23, "O73–H86": 0.97, "Cl85–H86": 2.44, "Ge49–O73": 3.79}, "stiff_vibrations_per_cm": [1650, 2095, 3526, 3732], "bonded_neighbours_Å": {"Ge49": "Cl85 2.23, Ge42 2.44, Ge41 2.45, Ge52 2.51", "O73": "H86 0.97, H74 0.98", "Cl85": "Ge49 2.23", "H86": "O73 0.97"}, "hirshfeld_charges_e": {"Ge49": 0.11, "O73": -0.28, "Cl85": -0.14, "H86": 0.11}, "gap_eV": {"r²SCAN+rVV10": 1.4, "HSE06-D3(BJ)": 1.76}, "dipole_e_Å": -0.23}, {"state": "the surface after the step", "is": "a minimum", "lengths_Å": {"Ge49–Cl85": 2.2}, "stiff_vibrations_per_cm": [2099], "bonded_neighbours_Å": {"Ge49": "Cl85 2.20, Ge42 2.44, Ge41 2.46, Ge52 2.51", "Cl85": "Ge49 2.20"}, "hirshfeld_charges_e": {"Ge49": 0.11, "Cl85": -0.16}, "gap_eV": {"r²SCAN+rVV10": 1.39, "HSE06-D3(BJ)": 1.76}, "band_edges_from_the_vacuum_eV": {"r²SCAN+rVV10": {"highest_filled": -5.36, "lowest_empty": -3.97}, "HSE06-D3(BJ)": {"highest_filled": -5.59, "lowest_empty": -3.84}}, "dipole_e_Å": -0.36}, {"state": "the leaving gas", "is": "a molecule of H₂O", "lengths_Å": {"O73–H86": 0.96}, "stiff_vibrations_per_cm": [1638, 3785, 3889], "bonded_neighbours_Å": {"O73": "H74 0.96, H86 0.96", "H86": "O73 0.96"}, "hirshfeld_charges_e": {"O73": -0.31, "H86": 0.15}, "homo_lumo_gap_eV": {"r²SCAN+rVV10": 7.19, "HSE06-D3(BJ)": 7.96}}]}, "structures": {"about": "Positions in Å of the reacting groups and the atoms that hold them, with the vacuum along +z. The minima and saddles are r²SCAN+rVV10's. The slab is periodic in its plane, so two bonded atoms may be printed a cell apart.", "the path's start": "Ge41 4.32 4.14 13.86; Ge42 7.14 7.06 14.12; Ge49 6.18 5.04 15.13; Ge52 7.97 3.30 15.31; O73 5.31 5.30 16.85; H74 4.74 4.53 17.10; Cl85 7.89 5.95 17.73; H86 6.13 5.48 17.47", "the saddle": "Ge41 4.37 4.19 14.00; Ge42 7.13 7.02 14.08; Ge49 6.25 5.11 15.40; Ge52 7.98 3.28 15.32; O73 4.50 5.26 16.92; H74 3.96 4.44 17.05; Cl85 7.23 5.93 17.44; H86 4.95 5.45 17.76", "the path's end": "Ge41 4.27 4.18 14.09; Ge42 7.16 7.01 13.97; Ge49 6.24 5.11 15.22; Ge52 7.99 3.32 15.29; O73 2.69 5.45 16.48; H74 2.56 4.53 16.80; Cl85 5.90 5.82 17.30; H86 3.48 5.75 16.94"}, "notes_on_the_results": {"doubts": ["At the path's start Cl85–H86 parted already. No saddle was located for that, and one may lie higher."]}, "run_times": ["search for the step's paths with the learned potential PET-MAD and D3(BJ) (86 atoms): 556 s on 16 vCPUs (Intel Xeon).", "starts for a second search with the learned potential PET-MAD and D3(BJ) (86 atoms): 194 s on 8 vCPUs (AMD EPYC).", "searches for saddles and their ends with a learned potential, and not DFT (86 atoms): 21 s on one shared H100.", "single points on a second search's paths with the learned potential PET-MAD and D3(BJ) (86 atoms): 47 s on 4 vCPUs (Intel Xeon).", "search for the lowest product with the learned potential PET-MAD and D3(BJ) (86 atoms): 181 s on 16 vCPUs (AMD EPYC).", "first guesses at the step's saddles with the learned potential PET-MAD and D3(BJ) (86 atoms): 189 s on 16 vCPUs (AMD EPYC).", "relaxations with a learned potential, and not DFT (83 atoms): 9 s on one shared H100.", "checks of the proposed structures with the learned potential PET-MAD and D3(BJ) (86 atoms): 21 s on 8 vCPUs (AMD EPYC).", "search for adsorbed complexes with the learned potential PET-MAD and D3(BJ) (86 atoms): 549 s on 16 vCPUs (AMD EPYC).", "single points of a molecule or a capped cluster in HSE06-D3(BJ), ωB97M-V, r²SCAN+rVV10, in a triple-zeta basis, in PySCF, 8 runs (2 to 17 atoms): 6 to 174 s each on 8 vCPUs (AMD EPYC).", "CCSD(T) of a molecule or a capped cluster in a triple-zeta basis, with MP2 in a quadruple-zeta one, in PySCF, 6 runs (14 to 17 atoms): 599 to 1,844 s each on 16 vCPUs (AMD EPYC, Intel Xeon).", "CCSD(T) of a molecule or a capped cluster in a triple-zeta basis, with MP2 in a quadruple-zeta one, in PySCF, 2 runs (2 to 3 atoms): 8 s each on 8 vCPUs (AMD EPYC)."]}